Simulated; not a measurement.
{"layers_of": "iPr-amd", "formula": "C8H17N2", "series": "Only the coverage changes.", "abbreviations": {"iPr-amd": "N,N'-diisopropylacetamidinate, C8H17N2"}, "face": "NiAl(100)", "about": "Part of a network of reactions for the thermal atomic layer deposition of NiAl on itself. The slab was cut from the crystal at rev-vdW-DF2's lattice (a = 2.881 Å), and is 8.6 Å thick, with its lowest 57% of atoms held and Al outermost. In rev-vdW-DF2 its surface energy is 26% above that of the lowest face that was tried, (110), at chemical potentials midway between those of the film's equilibria with its two neighbouring solids. In rev-vdW-DF2's tests of this slab with Cl, CO and an adatom, a finer k-mesh than the energies' moved an energy of adsorption by up to 0.02 eV (1.4%), a wider cell (where the site was the same) by 0.007 eV (0.4%), and more held layers by 0.03 eV (1.9%), where the percentages are of those energies' mean size.", "method": "Plane-wave PAW DFT in our DFT code. rev-vdW-DF2 made the structures and vibrations, from starts that learned potentials proposed, and r²SCAN+rVV10, optB88-vdW and RPBE are single points on those structures. optB88-vdW is close kin to rev-vdW-DF2, so their agreement shows little. RPBE has no dispersion, so it binds large fragments too weakly, to the slab and to each other. A star marks what is adsorbed. Energies are electronic, with no zero-point energy unless they say so. PET-MAD ran with D3 dispersion. The slab is Al72Ni54, with its lowest 72 atoms held, in a cell of 1.49 nm² by 27.5 Å, with a dipole correction. Its k-mesh is 2×2 shifted for structures and 3×3 shifted for energies, which are extrapolated from a Gaussian smearing of 0.2 eV. Each energy had a search for lower electronic states. rev-vdW-DF2's also tested for a magnet, and the other methods have spin only where it found one. Each layer is the lowest that was found with every copy whole and touching the slab, and with no atom of the slab over about 1.8 Å from its site. It has to repeat with the cell, so an order that doesn't fit is missed. Copies may not come within bonding distance, of about 1.25 single bonds, except by metal, Si or B atoms, or as bare P. Nothing here tests a layer against breaking up, or against a compound of the film. The cell holds only a few copies, and some counts can't pack evenly in it. So where the binding jumps, and by how much, depends on the cell as well as on the ligand. ", "known_errors": ["Against 9 binding energies of H, O and small molecules on Ru, Rh and Ir, derived from measurements, the mean absolute error was 0.33 eV (29% of the mean size) in rev-vdW-DF2, 0.49 (43%) in r²SCAN+rVV10, 0.33 (29%) in optB88-vdW and 0.29 (25%) in RPBE. In rev-vdW-DF2, all of them were too strong. RPBE's error is mostly that of NH₃ and two alkanes, which it binds too weakly or not at all. In rev-vdW-DF2, 7 differences between them of over 0.2 eV (0.61 on average) were 25% off, and 100% had the right sign. So rev-vdW-DF2 missed our pass mark (0.2 eV and 25%, with differences under 50% off and 85% right in sign). Trends between faces are barely tested. No measured case had a halogen, a precursor or a large ligand, or was on Mo or a compound.", "Against the 7 densest layers seen in vacuum on Ru and Rh, the mean absolute error was 0.10 of a layer (17% of the mean size) in rev-vdW-DF2, 0.14 (23%) in r²SCAN+rVV10, 0.10 (17%) in optB88-vdW and 0.08 (14%) in RPBE. Ours end where one more molecule binds by under 30 kT, partly at assumed temperatures, and Cl's and Br's were 56% and 31% too dense in rev-vdW-DF2, though slow sticking may limit the measured ones. Against 2 measured falls of binding with coverage on Ru, the mean absolute error was 0.18 eV (41% of the mean size) in rev-vdW-DF2, 0.15 (34%) in r²SCAN+rVV10, 0.18 (40%) in optB88-vdW and 0.07 (16%) in RPBE. So rev-vdW-DF2 met our pass mark (20% in the layers, and 0.2 eV and 50% in the falls). No measured case was of a large ligand, or on Mo or a compound.", "For 42 random fragments and faces, a search twice as long from another seed differed by 0.010 eV a copy on average over 216 counts (4% of their mean change with coverage), and 0.24 at worst, where no atom of the slab had moved by over 0.8 Å. Where one had, it was 0.037 eV a copy on average over 69 counts (11% of their mean change with coverage), and 0.23 at worst.", "In 54 random cases with no spin in the narrower cells, VASP's r²SCAN+rVV10 gave the changes in a copy's mean energy with coverage within 0.011 eV of this program's on average (2.4% of their mean size), and 0.05 eV at worst."], "search": "At each count the learned potential PET-MAD began 48 to 96 relaxations, of ordered and random arrangements and of changes to the lowest. Another learned potential also ranked the lowest, with short anneals. DFT relaxed up to 5 of each count, and a lower one may exist.", "reaction": "8 CH4(g) + 2 NH3(g) → iPr-amd* + 10.5 H2(g)", "how_to_read": "A further copy's energy is the mean for those added since the row before. Structures have z from the clean slab's highest atom, and leave out H. Distances between copies leave out H.", "clean_face_in_rev-vdW-DF2": {"sides_Å": [[12.22, 0.0], [0.0, 12.22]], "repeats_of_its_smallest_cell": 18, "work_function_eV": 4.24, "highest_atoms_Å": "Ni 10.19 10.19 -1.38; Ni 6.11 10.18 -1.37; Ni 8.15 8.15 -1.38; Ni 10.18 6.11 -1.38; Ni 2.04 10.18 -1.39; Ni 4.08 8.15 -1.38; Ni 6.11 6.11 -1.38; Ni 8.14 4.07 -1.38; Ni 10.18 2.04 -1.38; Ni 0.00 8.15 -1.38; Ni 2.04 6.11 -1.38; Ni 4.07 4.08 -1.38; Ni 6.11 2.04 -1.38; Ni 8.15 0.00 -1.38; Ni 0.00 4.07 -1.38; Ni 2.03 2.04 -1.38; Ni 4.07 0.00 -1.38; Ni 0.00 0.00 -1.38; Al 10.18 8.15 0.00; Al 6.11 8.15 0.00; Al 8.15 6.11 0.00; Al 10.18 4.08 0.00; Al 2.04 8.15 0.00; Al 4.08 6.11 0.00; Al 6.11 4.07 0.00; Al 8.15 2.04 0.00; Al 10.19 0.00 0.00; Al 0.00 6.11 0.00; Al 2.04 4.07 0.00; Al 4.07 2.04 0.00; Al 6.11 0.00 0.00; Al 8.15 10.18 0.00; Al 0.00 2.03 0.00; Al 2.04 0.00 0.00; Al 4.07 10.18 0.00; Al 0.00 10.18 0.00"}, "layers": [{"copies": 1, "per_nm²": 0.7, "each_further_copy_eV": {"rev-vdW-DF2": 3.96, "r²SCAN+rVV10": 4.7, "optB88-vdW": 3.72, "RPBE": 7.1, "range": "3.38 eV, 69% of their mean size (0.98 eV without RPBE)", "signs": "agree"}, "in_rev-vdW-DF2": {"copies_by_their_bonds": {"N to 1 Al (×2)": 1}, "bonds_to_the_slab_Å": {"N–Al": "1.95"}, "mean_bader_charge_e": -1.09, "work_function_eV": 3.36, "largest_move_of_a_slab_atom_Å": 0.13, "structure_Å": "C 5.32 2.82 4.20; C 5.17 2.98 2.71; N 4.29 2.20 2.05; C 3.35 1.29 2.77; C 2.21 2.01 3.49; C 3.99 0.15 3.56; N 5.96 3.84 2.05; C 6.91 4.74 2.77; C 8.03 4.06 3.56; C 6.23 5.91 3.50"}}, {"copies": 2, "per_nm²": 1.3, "each_further_copy_eV": {"rev-vdW-DF2": 4.0, "r²SCAN+rVV10": 4.75, "optB88-vdW": 3.69, "RPBE": 7.48, "range": "3.79 eV, 76% of their mean size (1.06 eV without RPBE)", "signs": "agree"}, "mean_of_all_copies_eV": {"rev-vdW-DF2": 3.98, "r²SCAN+rVV10": 4.72, "optB88-vdW": 3.7, "RPBE": 7.29}, "in_rev-vdW-DF2": {"copies_by_their_bonds": {"N to 1 Al (×2)": 2}, "bonds_to_the_slab_Å": {"N–Al": "1.96"}, "to_the_nearest_other_copy_Å": "3.85", "mean_bader_charge_e": -1.12, "work_function_eV": 2.81, "largest_move_of_a_slab_atom_Å": 0.17, "structure_Å": "C 6.85 6.82 4.19; C 7.04 7.00 2.70; N 6.34 7.94 2.05; C 5.58 8.99 2.79; C 6.49 9.98 3.53; C 4.36 8.51 3.58; N 7.86 6.16 2.04; C 8.63 5.10 2.75; C 7.83 4.06 3.53; C 9.86 5.63 3.48; C 0.73 11.52 4.19; C 0.93 11.33 2.70; N 1.75 12.17 2.04; C 2.52 13.23 2.75; C 3.75 12.69 3.48; C 1.72 14.28 3.53; N 0.22 10.39 2.05; C -0.54 9.35 2.79; C -1.76 9.83 3.58; C 0.36 8.36 3.53"}}, {"copies": 3, "per_nm²": 2.0, "each_further_copy_eV": {"rev-vdW-DF2": 4.98, "r²SCAN+rVV10": 5.7, "optB88-vdW": 4.6, "RPBE": 9.53, "range": "4.93 eV, 79% of their mean size (1.10 eV without RPBE)", "signs": "agree"}, "mean_of_all_copies_eV": {"rev-vdW-DF2": 4.31, "r²SCAN+rVV10": 5.05, "optB88-vdW": 4.0, "RPBE": 8.04}, "in_rev-vdW-DF2": {"copies_by_their_bonds": {"N to 1 Al (×2)": 3}, "bonds_to_the_slab_Å": {"N–Al": "1.97"}, "to_the_nearest_other_copy_Å": "3.64", "mean_bader_charge_e": -1.12, "work_function_eV": 2.46, "largest_move_of_a_slab_atom_Å": 0.12, "structure_Å": "C 4.91 4.89 4.20; C 5.03 5.04 2.70; N 4.06 5.69 2.02; C 2.80 6.05 2.72; C 2.91 7.34 3.52; C 2.09 4.89 3.43; N 6.06 4.48 2.05; C 7.29 4.14 2.82; C 7.17 2.92 3.74; C 7.95 5.37 3.43; C 0.83 0.81 4.20; C 0.95 0.97 2.70; N -0.01 1.61 2.02; C -1.27 1.97 2.72; C -1.17 3.27 3.52; C -1.98 0.81 3.43; N 1.99 0.41 2.05; C 3.22 0.06 2.82; C 3.09 -1.15 3.74; C 3.88 1.30 3.43; C 8.98 8.96 4.20; C 9.10 9.12 2.70; N 8.14 9.76 2.02; C 6.87 10.12 2.72; C 6.98 11.42 3.52; C 6.17 8.96 3.43; N 10.14 8.55 2.05; C 11.37 8.21 2.82; C 11.24 7.00 3.74; C 12.03 9.45 3.43"}}, {"copies": 4, "per_nm²": 2.7, "each_further_copy_eV": {"rev-vdW-DF2": 11.46, "r²SCAN+rVV10": 11.98, "optB88-vdW": 11.17, "RPBE": 17.63, "range": "6.46 eV, 49% of their mean size (0.81 eV without RPBE)", "signs": "agree"}, "mean_of_all_copies_eV": {"rev-vdW-DF2": 6.1, "r²SCAN+rVV10": 6.78, "optB88-vdW": 5.8, "RPBE": 10.43}, "in_rev-vdW-DF2": {"copies_by_their_bonds": {"N to 1 Al (×2)": 3, "C to 1 Al; N to 1 Al (×2)": 1}, "bonds_to_the_slab_Å": {"C–Al": "2.53", "N–Al": "1.94 to 2.08"}, "to_the_nearest_other_copy_Å": "2.88 to 2.92", "mean_bader_charge_e": -1.14, "work_function_eV": 1.94, "largest_move_of_a_slab_atom_Å": 0.3, "structure_Å": "C 3.15 10.26 4.18; C 3.25 10.71 2.73; N 2.56 11.76 2.27; C 2.00 12.65 3.30; C 2.90 13.00 4.52; C 0.63 12.20 3.76; N 4.03 10.00 1.91; C 4.94 9.05 2.55; C 5.84 9.73 3.59; C 4.29 7.74 2.96; C 9.41 5.24 4.45; C 9.31 5.17 2.92; N 8.55 6.09 2.30; C 7.43 6.67 3.11; C 6.40 5.56 3.21; C 7.53 7.24 4.55; N 10.01 4.22 2.27; C 10.94 3.46 3.14; C 11.85 2.57 2.35; C 10.39 2.54 4.25; C 1.66 6.30 4.08; C 1.29 5.81 2.69; N 1.83 4.69 2.18; C 2.44 3.75 3.16; C 3.90 4.07 3.38; C 1.69 3.56 4.51; N 0.45 6.55 1.96; C -0.14 7.76 2.59; C -0.88 7.49 3.90; C 0.82 8.93 2.71; C 8.00 -0.16 3.98; C 8.51 0.37 2.65; N 9.56 -0.25 2.09; C 10.02 -1.51 2.75; C 9.06 -2.67 2.52; C 10.42 -1.47 4.25; N 7.91 1.43 2.09; C 6.75 2.02 2.81; C 7.01 2.55 4.23; C 5.51 1.13 2.81"}}], "denser_layers": "The search stopped once further copies bound over 3.5 eV more weakly than a lone one on PET-MAD. Beyond 3 in the cell further copies bind over 3.5 eV more weakly than a lone one in rev-vdW-DF2, so those rows are forced packings. A real layer may saturate well before that.", "whether_the_methods_agree_on_further_copies": {"margin_eV": 0.05, "on_each_member's_sign": {"agree": 4, "disagree": 0}, "on_each_pair's_order": {"agree": 5, "disagree": 0, "too_close_to_tell": 1}}, "run_times": ["a search for a fragment's layers with the learned potential PET-MAD (261 atoms): 8,093 s on 16 vCPUs (Intel Xeon).", "anneals by molecular dynamics, and relaxations with a learned potential, and not DFT, 4 runs (153 to 234 atoms): 132 to 167 s each on one shared H100.", "relaxations with a learned potential, and not DFT, 4 runs (153 to 234 atoms): 2 to 4 s each on one shared H100.", "rev-vdW-DF2 relaxation of a slab in our DFT code, 19 runs (126 to 234 atoms): 69 to 1,049 s each on 16 vCPUs (AMD EPYC, Intel Xeon).", "a run of our DFT code that needed more memory (153 atoms): 1,168 s on 16 vCPUs (Intel Xeon).", "rev-vdW-DF2 single point on a slab in our DFT code, with a search for lower electronic states, 3 runs (153 to 234 atoms): 387 to 1,113 s each on 32 vCPUs (AMD EPYC, Intel Xeon).", "r²SCAN+rVV10 single point on a slab in our DFT code, with a search for lower electronic states, 3 runs (126 to 180 atoms): 251 to 384 s each on 16 vCPUs (AMD EPYC, Intel Xeon).", "optB88-vdW single point on a slab in our DFT code, with a search for lower electronic states, 3 runs (126 to 180 atoms): 140 to 259 s each on 16 vCPUs (AMD EPYC, Intel Xeon).", "RPBE single point on a slab in our DFT code, with a search for lower electronic states, 3 runs (126 to 180 atoms): 187 to 233 s each on 16 vCPUs (Intel Xeon).", "rev-vdW-DF2 single point on a slab in our DFT code, with a search for lower electronic states, 3 runs (126 to 180 atoms): 41 to 721 s each on 16 vCPUs (AMD EPYC).", "r²SCAN+rVV10 single point on a slab in our DFT code, with a search for lower electronic states, 2 runs (207 to 234 atoms): 191 to 203 s each on 32 vCPUs (AMD EPYC).", "optB88-vdW single point on a slab in our DFT code, with a search for lower electronic states, 2 runs (207 to 234 atoms): 49 to 135 s each on 32 vCPUs (AMD EPYC, Intel Xeon).", "RPBE single point on a slab in our DFT code, with a search for lower electronic states, 2 runs (207 to 234 atoms): 52 to 56 s each on 32 vCPUs (AMD EPYC)."]}